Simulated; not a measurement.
{"formula": "Na3GaS3", "space_group": "P2_1/c", "property": "electric field gradients and quadrupole couplings", "method": {"name": "r²SCAN", "program": "dft", "known_error": "In our tests on 74 crystals, 83 quadrupole couplings of various elements lay typically 10% from the measured ones, and within 25% four times in five, though small ones can be far off."}, "notes": ["The gradients are for atoms at rest. Vzz is the tensor's principal value of largest size. A coupling is the size of eQVzz/h, for the isotope's tabulated quadrupole moment Q (Stone, IAEA, INDC(NDS)-0833, 2021). A site's number counts its element's sites in the structure's order.", "The remaining notes are on the crystal's structure and ground state.", "The gap in r²SCAN is typically 20 to 30% too narrow, by our tests."], "structure": {"cell": {"a": 7.17, "b": 6.903, "c": 14.47, "beta": 118.94}, "sites": [["Na", "4e", 0.0672, 0.0365, 0.29], ["Na", "4e", 0.2722, 0.5044, 0.6104], ["Na", "4e", 0.3076, 0.0043, 0.6012], ["Ga", "4e", 0.332, 0.6416, 0.4168], ["S", "4e", 0.0491, 0.7447, 0.9258], ["S", "4e", 0.3431, 0.7417, 0.2725], ["S", "4e", 0.3538, 0.1969, 0.9302]], "relaxed_in": "r²SCAN", "starting_structure": "a calculated one from the Materials Project"}, "values": {"sites": {"Na1": {"Vzz_1e21_V_per_m2": 0.52, "asymmetry": 0.36, "isotope": "23Na", "quadrupole_coupling_size_MHz": 1.31, "highest_NQR_line_MHz": 0.667}, "Na2": {"Vzz_1e21_V_per_m2": 0.44, "asymmetry": 0.68, "isotope": "23Na", "quadrupole_coupling_size_MHz": 1.1, "highest_NQR_line_MHz": 0.592}, "Na3": {"Vzz_1e21_V_per_m2": -0.93, "asymmetry": 0.39, "isotope": "23Na", "quadrupole_coupling_size_MHz": 2.33, "highest_NQR_line_MHz": 1.19}, "Ga": {"Vzz_1e21_V_per_m2": 5.15, "asymmetry": 0.62, "Vzz_axis": "at 84° to its shortest bond (to S)", "isotope": "69Ga", "quadrupole_coupling_size_MHz": 21.3, "highest_NQR_line_MHz": 11.3}, "S1": {"Vzz_1e21_V_per_m2": 9.77, "asymmetry": 0.17, "isotope": "33S", "quadrupole_coupling_size_MHz": 16.4, "highest_NQR_line_MHz": 8.24}, "S2": {"Vzz_1e21_V_per_m2": 9.43, "asymmetry": 0.06, "isotope": "33S", "quadrupole_coupling_size_MHz": 15.8, "highest_NQR_line_MHz": 7.92}, "S3": {"Vzz_1e21_V_per_m2": -8.92, "asymmetry": 0.51, "isotope": "33S", "quadrupole_coupling_size_MHz": 15.0, "highest_NQR_line_MHz": 7.8}}}, "ground_state": {"method": "r²SCAN", "program": "dft", "energy_above_hull_meV_per_atom": 0, "magnetic_order": "none"}, "notes_on_the_results": {"notes": ["By Löwdin's projections, Ga's p orbital along the axis of Vzz holds 0.59 electrons, and the two across it 0.62 each on average. These counts move charge from anions to cations, so they compare only between sites with like neighbours, and to about 0.03 electron. In our tests an imbalance of under 0.2 electron followed the gradient poorly."]}, "run_times": {"this_property": ["r²SCAN single point with electric field gradients (28 atoms, 64 k-points): 14 s on 16 vCPUs (AMD EPYC).", "r²SCAN single point (28 atoms, 64 k-points): 24 s on 16 vCPUs (AMD EPYC).", "Together these used 10 vCPU-minutes."]}}